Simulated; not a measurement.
{"formula": "GeO2", "space_group": "P4_2/mnm", "property": "point defect", "of": {"defect": "O vacancy"}, "method": {"name": "DD-RSH-CAM supercell at one k-point, with the atoms held where r²SCAN left them after a search in PBEsol, and corrected for its size", "program": "VASP 6.6.1, with our DFT code for the band gap and the permittivities, and pydefect 0.10.1 for the correction", "known_error": "Seven anion vacancies' levels were 0.2 eV from measured ones on average."}, "notes": ["Charges from +2 to 0 were calculated, in a supercell of 96 atoms whose images lie 10.5 Å apart. There, at one mean-value k-point, away from Γ, VASP relaxed seven defect structures with PBEsol, and then, with r²SCAN, the best at each charge that the defect held. A relaxation stops, often at its first step in the second functional, once it is predicted to gain under 4 meV more in the first or 8 meV in the second, and that gain is counted. One that runs out of steps may have up to 50 meV left. The size correction (after Kumagai and Oba) uses a static permittivity of 10.4 to 14.1 by axis.", "In our tests on nine oxides of Zn, Cd or main-group metals, DD-RSH-CAM's gap was always wider than the measured one, by 0.7 eV on average. So this gap may be too wide, and levels may lie nearer one edge or both than is given.", "The remaining notes are on the crystal's structure and ground state.", "The gap in r²SCAN is typically 20 to 30% too narrow, by our tests."], "caution": "Some of these results are doubtful; see the notes after them.", "values": {"host_band_gap_eV": 5.13, "stable_charges": [2, 0], "further_charges_may_be_stable": true, "transition_levels": [{"charges": "+2/0", "above_valence_band_eV": 3.71, "below_conduction_band_eV": 1.43}]}, "structure": {"cell": {"a": 4.411, "c": 2.87}, "sites": [["Ge", "2a", 0, 0, 0], ["O", "4f", 0.306, 0.306, 0]], "relaxed_in": "r²SCAN", "starting_structure": "a calculated one from the Materials Project"}, "ground_state": {"method": "r²SCAN", "program": "our DFT code", "energy_above_hull_meV_per_atom": 0, "magnetic_order": "none"}, "notes_on_the_results": {"notes": ["VASP then ran DD-RSH-CAM on three of the defect's structures and on the perfect cell, with the atoms held. Those are the states that were stable in r²SCAN or might become so, and the hybrid hasn't tested any other charge. The valence-band top is the perfect cell's highest level, moved by r²SCAN's step from its k-point to the true top, and the gap of 5.1 eV is DD-RSH-CAM's by our DFT code. DD-RSH-CAM's share of exact exchange falls from 100% at short range to 25% at long range, which is the inverse of the crystal's electronic permittivity, and is half way between at 0.3 Å.", "As the Fermi level rises through the gap, the defect's charge goes from +2 to 0. (+2/0) lies 3.71 eV above the valence-band top and 1.43 eV below the conduction-band bottom. It takes more than one electron at once, but there the charge +1 lies 0.06 eV higher, so near that a negative U isn't shown. No negative state was found to be stable in the gap.", "Counting from the valence-band top, the study from r²SCAN's energies, in HSE06's gap of 3.7 eV, has (+2/0) at 2.46 eV. That puts (+2/0) 1.27 eV below HSE06's conduction-band bottom.", "At a charge of +2, its 3 nearest Ge (at first 1.88 to 1.91 Å away) move about 0.25 Å outwards. At a charge of 0, its 3 nearest Ge (at first 1.88 to 1.91 Å away) move by up to 0.1 Å outwards and 0.1 Å inwards.", "No run was made at a negative charge, since the search stops where PBEsol shows no level of the defect's own for more electrons, so such a state isn't ruled out.", "The remaining notes are on the crystal's structure and ground state.", "The crystal's relaxation began in space group Pnnm with 6 atoms in the primitive cell, and ended within 0.03 Å of the higher symmetry of space group P4_2/mnm."]}, "run_times": {"this_property": ["Our DFT code, r²SCAN DFPT permittivity and Born charges with their ground state (6 atoms, 250 k-points, further k-points of its own for the field's response): 10 s on 4 vCPUs (AMD EPYC).", "Our DFT code, RPA@r²SCAN dielectric matrix at one q-point with its ground state (6 atoms, 8 k-points, 501 empty bands, 150 eV screening cutoff): 4 s on 4 vCPUs (AMD EPYC).", "Our DFT code, DD-RSH-CAM single point (6 atoms, 200 k-points): 9 s on 16 vCPUs (AMD EPYC).", "Our DFT code, r²SCAN single point (6 atoms, 160 k-points): 4 s on 4 vCPUs (AMD EPYC).", "Our DFT code, HSE06 single point (6 atoms, 200 k-points): 8 s on 16 vCPUs (AMD EPYC).", "Our DFT code, r²SCAN single point with band energies (6 atoms, 490 k-points, bands at 4 k-points): 6 s on 4 vCPUs (AMD EPYC).", "Our DFT code, r²SCAN DFPT Γ-point phonons, permittivity and Born charges with their ground state (6 atoms, 250 k-points, further k-points of its own for the field's response): 23 s on 4 vCPUs (AMD EPYC).", "pydefect, finite-size charge corrections, 8 runs: 2 to 3 s each on 4 vCPUs (AMD EPYC), summing to 22 s.", "Its runs, timed or not, include those on the perfect crystal, and the semilocal search for the defect's structures."]}}